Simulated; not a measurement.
{"formula": "La2FeCuC", "space_group": "P4/mmm", "property": "magnetic ground state among collinear orders", "method": {"name": "r²SCAN", "program": "dft", "known_error": "On metals of V to Ni other than oxides and halides in our tests, it told rightly whether a magnet has a net moment or is an antiferromagnet in 82 of 96, made strong magnets' net moments 14% too large on average, and gave moments to 13 of 22 that have no magnetic order. Its competing phases and elements may have used any of our builds. Put on one zero, their energies agreed within 0.13 meV per atom in nine of ten, but about one magnetic run in fifty ended in another state."}, "notes": ["The moments are spins alone, and a site's is that within a sphere whose radius is about 0.4 of its atom's shortest bond.", "r²SCAN puts the magnetic metals Cr, Fe and Co too low in energy beside many of their compounds, so one that has been made can seem unstable, most of all where that element is among its competing phases.", "Plain r²SCAN's moments in the antiferromagnetic metals that we tested were about right where the measured ones are large, but 1 to 2 μB too high where those are about 2 μB or less. Plain r²SCAN also gives moments, small or large, to many metals that have no magnetic order."], "caution": "Some of these results are doubtful; see the notes after them.", "structure": {"cell": {"a": 5.313, "c": 3.735}, "sites": [["La", "2e", 0, 0.5, 0.5], ["Fe", "1a", 0, 0, 0], ["Cu", "1c", 0.5, 0.5, 0], ["C", "1b", 0, 0, 0.5]], "relaxed_in": "r²SCAN", "starting_structure": "a calculated one from the Alexandria database"}, "values": {"magnetic_order": "antiferromagnetic", "kind_of_order_is_decided_in_this_method": true, "net_moment_μB_per_formula_unit": 0.0, "site_moments_μB": {"Fe": [2.01, -2.01], "Cu": [0.06, -0.06]}, "list_of_orders": [{"order": "the ground state's order (spins opposed in all of the Fe–Fe pairs at 3.74 Å and none at 5.31 Å)", "energy_meV_per_magnetic_atom": -351}, {"order": "spins opposed in all of the Fe–Fe pairs at 3.74 Å and all at 5.31 Å", "energy_meV_per_magnetic_atom": -293}, {"order": "spins opposed in half of the Fe–Fe pairs at 3.74 Å and all at 5.31 Å", "energy_meV_per_magnetic_atom": -188}, {"order": "spins opposed in none of the Fe–Fe pairs at 3.74 Å and all at 5.31 Å (1.5 μB on Fe)", "energy_meV_per_magnetic_atom": -106}, {"order": "parallel spins", "energy_meV_per_magnetic_atom": 0}]}, "ground_state": {"method": "r²SCAN", "program": "dft", "energy_above_hull_meV_per_atom": 69}, "notes_on_the_results": {"notes": ["By their coarse meshes of k-points, the list's energies can be several meV off.", "Spins are opposed in all of the Fe–Fe pairs at 3.74 Å and in none at 5.31 Å. The spins form alternating (001) layers, 3.7 Å apart.", "This is the lowest state found from 21 collinear starts. The list's distances and energies, per Fe, are from rougher runs with fewer k-points, on one structure close to the final one. With the two compared states relaxed and with the full k-points, this state lies 217 meV per Fe below parallel spins. The list leaves out further states, from −0.4 up."]}}